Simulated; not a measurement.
{"property": "formation energy and charge levels of a defect in a 2D semiconductor or insulator", "host": "monolayer HfS₂ (1T)", "formula": "HfS2", "defect": "Au on a site of Hf", "symbol": "Au_Hf", "series": ["Atoms on a site of Hf, in monolayer HfS₂, with what is put in changing", "Monolayers with Au on the site of a cation, with the host changing"], "method": "Plane-wave PAW DFT in our DFT code, on a free-standing monolayer that repeats only in its plane, with no symmetry and no vibrations. r²SCAN+rVV10 made 64 rough relaxations in a cell of 36 sites at one k-point, from different sites, remade bonds, random moves and net spins, and from the lowest neutral shapes among 120 relaxations in a learned potential. The search had no starts from the learned potential PET-MAD. In 3,051 other cases its starts gave a neutral form over 0.1 eV (4% of a typical gap) below the other first starts' in 1.0%, and such a form of another defect in 2.4%. That test covered only neutral states. r²SCAN+rVV10 relaxed the lowest few at each charge in the main cell of 108 sites at Γ, and HSE06, which has no dispersion here, relaxed the lowest few of those, and each charge's shape at the next. r²SCAN+rVV10 also tried HSE06's lowest. rev-vdW-DF2 relaxed only r²SCAN+rVV10's lowest, or failing that HSE06's. Each of these three functionals has its own lattice, which is held. Forces were brought under 0.025 eV/Å. The charges from −2 to +2 were tried. The screened hybrid is a single point on HSE06's structure. It is r²SCAN with a share of exact exchange that follows the sheet's calculated screening, from 10% at short range to 100% at long range. Spin–orbit coupling is only in the values that name it, which are single points with any moment along the normal. Each listed charge's lowest state in the main cell was tested by our DFT code's search for lower electronic states. A charged cell is corrected to a lone defect by our own form of the dielectric-slab correction (after Komsa and others, Phys. Rev. X 4, 031044), with r²SCAN+rVV10's static polarisabilities and the far atoms' potentials. The large cell has 192 sites.", "lab_check_and_known_error": "This kind missed its lab check for levels, sites and ionisation energies, and passed it for the type of doping. The levels were measured by tunnelling in Mo and W dichalcogenides on substrates, while these sheets are free, and are themselves uncertain by 0.1 to 0.35 eV. With spin–orbit shifts added, HSE06's one-electron levels missed 21 measured depths by 0.30 eV on average (14% of the gap, against a mark of 10%), mostly by being shallower, and ordered 87% of clearly different pairs rightly. Its charge transition levels missed 12 by 0.29 eV (15%), the screened hybrid's by 0.27 (14%), and both ordered only 55% rightly. HSE06 had the measured type of doping in 24 of 26 cases, and the site, shape or spin in 10 of 14, some of them measured on thicker crystals, and two hosts' ionisation energies missed by 3% on average. Before doubtful measurements were set aside those were 25 of 29, 10 of 15 and, for three hosts, 6%. No formation energy was checked against a measurement. In r²SCAN+rVV10, and mostly in Mo and W dichalcogenides, a cell about twice as large moved formation energies and levels by 0.02 eV on average (under 1% of the mean energy or gap), though a shallow carrier's can move by 0.2. In that functional VASP repeated 49 formation energies to 0.02 eV on average (0.7% of their mean size), and 99 levels to under 0.01 eV (0.3% of the gap). In 59 cases from across this kind, a search with three times the starts found an HSE06 state that was over 0.1 eV lower (4% of a typical gap) at 10 of 195 charges, by up to 0.85 eV, though at none in a Mo or W dichalcogenide.", "definitions": "A defect counts as named while its guests stay near their sites and no other atom leaves its own by most of a bond. Other defects of the same atoms, such as swaps, weren't searched in full. Charge transition levels are thermodynamic, between the lowest shapes and spins found at each charge, and include the weakly screened energy of charging a sheet in vacuum. Of the band gaps, only the screened hybrid's and G₀W₀'s have that energy too, so a level just beyond another method's edge (a negative depth) can be inside a free sheet's gap. The screened hybrid's depths can be a few tenths of an eV too large, as its gap is mostly wider than G₀W₀'s and lacks spin–orbit coupling. A substrate or a dielectric would narrow the gap, and make donors and acceptors shallower. A carrier spreads over the cell if its mean weight on the outer half of the atoms is over 60% of that on all. A charge that is only such a carrier isn't counted, and a method that doesn't hold a charge has no value for its levels. A defect that is positive at mid-gap acts as a donor, and one that is negative as an acceptor, while a neutral one may still be a deep trap. There two charges are given where a level lies within 0.1 eV, and a neutral defect's spread carrier counts as given up. The screening length is 2π times the in-plane polarisability. One-electron levels are Kohn–Sham eigenvalues above that method's valence band, aligned by the far atoms with no charge correction. They're among the ten bands on either side of the last filled one, less those that spread over the cell. Without spin or spin–orbit coupling each holds two electrons. HSE06's solid reservoirs have r²SCAN+rVV10's cells, which are scaled to its own minimum unless they hold layers, chains or molecules. In a limit that is rich in one of the host's elements, the monolayer sets the other's, and no further compound is considered. A method in which the monolayer is unstable against its elements has no such limits. Heights count from the bent sheet, and nearest atoms are in Å from the defect's middle, with z along the normal. Moments are Hirshfeld's. A small v is a vacancy.", "notes": ["At the charge +2, r²SCAN+rVV10 didn't hold a further hole at the defect."], "host_values": {"lattice_constants_Å": {"HSE06": [3.649], "r²SCAN+rVV10": [3.633], "rev-vdW-DF2": [3.629]}, "bonds_in_HSE06_Å": {"Hf–S": [2.55]}, "band_gap_eV": {"HSE06": 2.18, "screened hybrid": 3.05, "r²SCAN+rVV10": 1.63, "rev-vdW-DF2": 1.22, "r²SCAN+rVV10 with spin–orbit coupling": 1.56, "G₀W₀ from r²SCAN, on HSE06's structure": 3.04}, "valence_band_from_the_vacuum_eV": {"HSE06": -7.06, "screened hybrid": -7.5, "r²SCAN+rVV10": -6.71, "rev-vdW-DF2": -6.52, "r²SCAN+rVV10 with spin–orbit coupling": -6.64}, "static_screening_length_in_r²SCAN+rVV10_Å": 101.8, "carriers_trapped_by_the_perfect_sheet": {"about": "In the same cells and methods, the sheet with no defect was searched for a pair of holes or of electrons that traps itself, from joined atoms and broken bonds, and in HSE06 for a single carrier, from a few distortions. A positive depth means that they are lower trapped than in the band, and a negative one that the state is metastable. No barrier to trapping was calculated, and none of this was checked against a measurement.", "states": [{"carriers": "two holes", "structure_in_HSE06": "Of the host's atoms, these have drawn together: S–S from 3.65 to 2.09 Å. Of the host's atoms, these have drawn apart: Hf–S from 2.55 to 3.66 Å (×2). The sheet bends by 0.2 Å across the cell.", "transition": "(+2/0)", "above_the_valence_band_eV": {"HSE06": -0.27, "screened hybrid": 0.06, "r²SCAN+rVV10": -0.7}}]}, "formation_energy_eV_per_formula_unit": {"HSE06": -5.32, "r²SCAN+rVV10": -5.21, "rev-vdW-DF2": -4.72}}, "formation_energy_when_neutral_eV": {"from fcc Au and hcp Hf": {"HSE06": 7.12, "r²SCAN+rVV10": 6.97, "rev-vdW-DF2": 6.35, "r²SCAN+rVV10 in the large cell": 6.97}, "on the two limits": "They are lower bounds, since a guest's own compounds with the host's elements may form first, which can raise them by several eV.", "Hf-rich, with Au from fcc Au": {"HSE06": 7.12, "r²SCAN+rVV10": 6.97, "rev-vdW-DF2": 6.35}, "S-rich, with Au from fcc Au": {"HSE06": 1.8, "r²SCAN+rVV10": 1.76, "rev-vdW-DF2": 1.64}}, "charge_with_the_Fermi_level_at_mid_gap": {"HSE06": "-1", "screened hybrid": "-1", "r²SCAN+rVV10": "-1", "rev-vdW-DF2": "-1"}, "charges_stable_within_the_gap": {"HSE06": [1, 0, -1], "screened hybrid": [1, 0, -1, -2]}, "charge_transition_levels": [{"transition": "(+1/0)", "from_the_vacuum_eV": {"HSE06": -6.42, "screened hybrid": -6.47, "r²SCAN+rVV10": -6.37, "rev-vdW-DF2": -6.33, "r²SCAN+rVV10 with spin–orbit coupling": -6.33, "r²SCAN+rVV10 in the large cell": -6.36}, "above_the_valence_band_eV": {"HSE06": 0.63, "screened hybrid": 1.03, "r²SCAN+rVV10": 0.34, "rev-vdW-DF2": 0.18, "r²SCAN+rVV10 with spin–orbit coupling": 0.31, "r²SCAN+rVV10 in the large cell": 0.35}, "below_the_conduction_band_eV": {"HSE06": 1.55, "screened hybrid": 2.03, "r²SCAN+rVV10": 1.29, "rev-vdW-DF2": 1.04, "r²SCAN+rVV10 with spin–orbit coupling": 1.25, "r²SCAN+rVV10 in the large cell": 1.28}}, {"transition": "(0/-1)", "from_the_vacuum_eV": {"HSE06": -6.33, "screened hybrid": -6.32, "r²SCAN+rVV10": -6.17, "rev-vdW-DF2": -6.19, "r²SCAN+rVV10 with spin–orbit coupling": -6.13, "r²SCAN+rVV10 in the large cell": -6.15}, "above_the_valence_band_eV": {"HSE06": 0.73, "screened hybrid": 1.18, "r²SCAN+rVV10": 0.54, "rev-vdW-DF2": 0.33, "r²SCAN+rVV10 with spin–orbit coupling": 0.51, "r²SCAN+rVV10 in the large cell": 0.56}, "below_the_conduction_band_eV": {"HSE06": 1.45, "screened hybrid": 1.88, "r²SCAN+rVV10": 1.08, "rev-vdW-DF2": 0.89, "r²SCAN+rVV10 with spin–orbit coupling": 1.05, "r²SCAN+rVV10 in the large cell": 1.07}}, {"transition": "(-1/-2)", "from_the_vacuum_eV": {"HSE06": -4.7, "screened hybrid": -4.76, "r²SCAN+rVV10": -4.69, "rev-vdW-DF2": -4.75, "r²SCAN+rVV10 with spin–orbit coupling": -4.64, "r²SCAN+rVV10 in the large cell": -4.69}, "above_the_valence_band_eV": {"HSE06": 2.35, "screened hybrid": 2.74, "r²SCAN+rVV10": 2.02, "rev-vdW-DF2": 1.77, "r²SCAN+rVV10 with spin–orbit coupling": 2.0, "r²SCAN+rVV10 in the large cell": 2.02}, "below_the_conduction_band_eV": {"HSE06": -0.17, "screened hybrid": 0.32, "r²SCAN+rVV10": -0.39, "rev-vdW-DF2": -0.54, "r²SCAN+rVV10 with spin–orbit coupling": -0.43, "r²SCAN+rVV10 in the large cell": -0.4}}], "agreement_of_the_methods": "HSE06, r²SCAN+rVV10 and rev-vdW-DF2 agree on the sign of the formation energy from the elements, and span 0.77 eV, or 11% of the largest. HSE06, screened hybrid, r²SCAN+rVV10 and rev-vdW-DF2 agree on its charge at mid-gap. From the vacuum, the 4 functionals' (+1/0) levels span 0.14 eV, or 6% of HSE06's gap. From the vacuum, the 4 functionals' (0/-1) levels span 0.16 eV, or 7% of HSE06's gap. From the vacuum, the 4 functionals' (-1/-2) levels span 0.07 eV, or 3% of HSE06's gap.", "states": [{"charge": 1, "method": "HSE06", "net_spin_μB": 0, "structure": "One Au lies on a site of Hf, with 6 S at 2.43 Å and 6 Hf at 3.68 Å.", "Bader_charges_e": ["Au +0.52"], "one_electron_levels_in_the_gap_eV": {"HSE06": ["1.47 (×2): empty, 66% on S, 20% on Au, 13% on Hf"], "r²SCAN+rVV10 with spin–orbit coupling": ["0.78 (×2): empty", "0.82 (×2): empty"]}, "charge_correction_eV": 0.47, "nearest_atoms": ["Au 0.00 0.00 0.00", "S 1.73 1.00 -1.39", "S 1.73 -1.00 1.39", "S 0.00 -2.00 -1.39", "S 0.00 2.00 1.39", "S -1.73 -1.00 1.39", "S -1.73 1.00 -1.39", "Hf -1.84 3.19 0.00", "Hf -3.68 0.00 0.00", "Hf 1.84 3.19 0.00", "Hf 1.84 -3.19 0.00", "Hf 3.68 0.00 0.00", "Hf -1.84 -3.19 0.00"]}, {"charge": 0, "method": "HSE06", "net_spin_μB": 1, "structure": "One Au lies on a site of Hf, with 6 S at 2.42 (×4) and 2.74 (×2) Å and 6 Hf at 3.62 (×2) and 3.64 (×4) Å. The sheet bends by 0.2 Å across the cell.", "largest_moments_μB": ["S 0.28", "S 0.28", "Au 0.21"], "Bader_charges_e": ["Au +0.47"], "one_electron_levels_in_the_gap_eV": {"HSE06": ["0.05: up, filled, 75% on S, 18% on Au, 7% on Hf", "1.79: up, empty, 62% on S, 21% on Au, 17% on Hf", "1.23: down, empty, 67% on S, 20% on Au, 13% on Hf", "1.87: down, empty, 60% on S, 20% on Au, 20% on Hf"], "r²SCAN+rVV10 with spin–orbit coupling": ["0.09: filled", "0.69: empty", "1.10: empty", "1.19: empty"]}, "nearest_atoms": ["Au 0.00 0.00 0.00", "S -0.06 2.02 1.34", "S 1.78 0.96 -1.34", "S -1.78 -0.96 1.34", "S 0.06 -2.02 -1.34", "S 1.91 -1.10 1.64", "S -1.91 1.10 -1.64", "Hf 1.81 3.14 0.00", "Hf -1.81 -3.13 0.00", "Hf 1.85 -3.13 0.17", "Hf 3.64 -0.03 0.17", "Hf -1.85 3.13 -0.17", "Hf -3.64 0.03 -0.17"]}, {"charge": -1, "method": "HSE06", "net_spin_μB": 0, "structure": "One Au lies on a site of Hf, with 4 S at 2.40 Å and 6 Hf at 3.56 (×2) and 3.65 (×4) Å. From it, that site's other neighbours are 2 S at 3.15 Å. The sheet bends by 0.4 Å across the cell.", "Bader_charges_e": ["Au +0.42"], "one_electron_levels_in_the_gap_eV": {"HSE06": [], "r²SCAN+rVV10 with spin–orbit coupling": ["0.00 (×2): filled", "1.53 (×2): empty"]}, "charge_correction_eV": 0.48, "nearest_atoms": ["Au 0.00 0.00 0.00", "S 1.85 0.88 -1.24", "S -1.85 -0.88 1.24", "S -0.16 2.04 1.25", "S 0.16 -2.04 -1.25", "S 2.13 -1.24 1.96", "S -2.13 1.24 -1.96", "Hf 1.78 3.08 0.00", "Hf -1.78 -3.08 -0.01", "Hf -1.88 3.09 -0.42", "Hf 1.88 -3.10 0.42", "Hf 3.62 -0.08 0.43", "Hf -3.62 0.08 -0.43"]}, {"charge": -2, "method": "HSE06", "net_spin_μB": 1, "structure": "One Au lies on a site of Hf, with 4 S at 2.54 Å and 6 Hf at 3.49 (×2), 3.58 (×2) and 3.60 (×2) Å. From it, that site's other neighbours are 2 S at 3.05 and 3.07 Å. The sheet bends by 0.3 Å across the cell.", "largest_moments_μB": ["Au 0.31", "S 0.14", "S 0.14", "S 0.14", "S 0.14"], "Bader_charges_e": ["Au +0.34"], "one_electron_levels_in_the_gap_eV": {"HSE06": ["0.32: up, filled, 72% on S, 19% on Au, 9% on Hf", "1.20: up, filled, 66% on S, 24% on Au, 9% on Hf", "0.40: down, filled, 71% on S, 20% on Au, 9% on Hf"], "r²SCAN+rVV10 with spin–orbit coupling": ["0.40: filled", "0.47: filled", "1.17: filled"]}, "charge_correction_eV": 1.92, "nearest_atoms": ["Au 0.00 0.00 -0.01", "S 1.93 0.95 -1.36", "S -1.91 -0.96 1.36", "S -0.12 2.13 1.36", "S 0.14 -2.14 -1.36", "S -2.12 1.23 -1.83", "S 2.14 -1.23 1.82", "Hf -1.74 -3.03 0.00", "Hf 1.76 3.02 0.00", "Hf -3.58 0.06 -0.26", "Hf -1.83 3.07 -0.26", "Hf 1.85 -3.08 0.26", "Hf 3.59 -0.06 0.26"]}], "lowest_neutral_shapes_of_the_search": [{"method": "r²SCAN+rVV10, roughly, in the small cell", "above_the_lowest_eV": 0.0, "net_spin_μB": 1, "structure": "One Au lies on a site of Hf, with 6 S at 2.44 (×4) and 2.72 (×2) Å and 6 Hf at 3.60 (×2) and 3.63 (×4) Å."}, {"method": "r²SCAN+rVV10, roughly, in the small cell", "above_the_lowest_eV": 1.56, "net_spin_μB": 1, "structure": "One S lies 0.39 Å beyond the sheet's outer plane of atoms, bridging two atoms, with 1 S at 2.09 Å, 1 Au at 2.34 Å and 1 Hf at 2.97 Å. One Au lies 0.05 Å along the normal and 0.77 Å sideways from a site of Hf, with 4 S at 2.34, 2.39, 2.64 and 2.76 Å and 3 Hf at 3.03, 3.14 and 3.39 Å. From it, that site's other neighbours are 2 S at 3.02 and 3.46 Å. A site of S is empty, and around it Hf–Hf is 4.00 Å, against 3.63 Å in the perfect sheet. Those two sites are 2.54 Å apart."}], "run_times": ["r²SCAN+rVV10 single point in our DFT code (36 atoms): 14 s on 4 vCPUs (AMD EPYC).", "r²SCAN+rVV10 rough relaxations of the search, up to eight in turn, in our DFT code, 16 runs (36 atoms): 42 to 1,281 s each on 4 vCPUs (AMD EPYC 9755).", "relaxations with a learned potential, and not DFT (36 atoms): 2 s on one shared H100.", "r²SCAN+rVV10 single point in our DFT code, 6 runs (108 atoms): 43 to 195 s each on 16 vCPUs (AMD EPYC, AMD EPYC 9755).", "r²SCAN+rVV10 relaxation in our DFT code, 6 runs (108 atoms): 119 to 371 s each on 16 vCPUs (AMD EPYC 9755, Intel Xeon 6975P-C).", "HSE06 single point in our DFT code (108 atoms): 17 s on one H200.", "HSE06 relaxation in our DFT code, 9 runs (108 atoms): 14 to 37 s each on one H100.", "HSE06 search for a lower electronic state in our DFT code, 4 runs (108 atoms): 33 to 59 s each on one H100.", "r²SCAN+rVV10 search for a lower electronic state in our DFT code, 4 runs (108 atoms): 302 to 681 s each on 16 vCPUs (AMD EPYC 9755, Intel Xeon 6975P-C).", "screened hybrid single point in our DFT code (108 atoms): 38 s on one H200.", "screened hybrid single point with a search for a lower electronic state in our DFT code, 4 runs (108 atoms): 53 to 114 s each on one H100.", "rev-vdW-DF2 single point in our DFT code (108 atoms): 30 s on 16 vCPUs (AMD EPYC).", "rev-vdW-DF2 relaxation with a search for a lower electronic state in our DFT code, 4 runs (108 atoms): 110 to 360 s each on 16 vCPUs (AMD EPYC 9755).", "r²SCAN+rVV10 spin–orbit single point in our DFT code (108 atoms): 22 s on one H100.", "r²SCAN+rVV10 spin–orbit single point with a search for a lower electronic state in our DFT code, 4 runs (108 atoms): 20 to 38 s each on one H100.", "r²SCAN+rVV10 single point in our DFT code (192 atoms): 13 s on one H200.", "r²SCAN+rVV10 relaxation in our DFT code, 4 runs (192 atoms): 17 to 24 s each on one H100."]}